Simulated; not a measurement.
{"formula": "Cd4SeS3", "space_group": "R3m", "property": "lattice thermal conductivity", "of": {"temperature_K": 300}, "method": {"name": "the phonons' Boltzmann equation with three-phonon, four-phonon and isotope scattering, and wave-like tunnelling between branches, on forces from r²SCAN+rVV10", "program": "The DFT code, phono3py 4.13 and FourPhonon 1.3, with our own scripts for the force constants", "known_error": "In our test of r²SCAN near 300 K on 44 crystals that are bonded in three dimensions, it lay typically 13% above single crystals' measured values and 50% above polycrystals', and one in ten was off by a factor of 2."}, "notes": ["Se and S are ordered here on sites with like surroundings, over which a real sample may mix them at random. The conductivity is the ordered model's. Scattering by disorder is left out, so the disordered alloy's may be several times lower, above all where it mixes unlike masses.", "The conductivity is a mean over directions, for the perfect lattice as it is at 0 K, whether or not that survives to this temperature.", "The force constants were fitted to the forces in 170 randomly displaced supercells, with Born charges found by perturbation theory with r²SCAN.", "The strongest bonds set the cubic forces' share, which says little of a loosely held atom.", "The carriers' medians are weighted by the heat that each mode carries, and that of the free path needn't be the product of the other two. These medians follow whichever modes still carry the heat, so more scattering can raise them.", "Branches are counted from the lowest at each wavevector.", "The phonons' mesh has 1,521 wavevectors, and a listed mode's share of the heat is that of all its equivalent wavevectors together. The modes nearest Γ also stand for the longer waves that the mesh misses, so their shares, and those of the lowest frequencies, depend on the mesh. The four-phonon rates are sampled at random, so the lifetime and share of a mode that is scattered mostly that way can be far off.", "Tunnelling between branches is in the conductivity, and is left out of the shares of the heat and of the medians.", "The grains' walls are taken to scatter every phonon. The values by axis within one grain have the bulk crystal's tunnelling.", "An element's sites are numbered in the order in which the structure lists them.", "Wavevectors q are in the reciprocal axes of the conventional cell.", "The remaining notes are on the crystal's structure and ground state.", "The gap in r²SCAN+rVV10 is typically 20 to 30% too narrow, by our tests."], "caution": "The crystal's structure or ground state is in some doubt; see the notes after the results.", "structure": {"cell": {"a": 4.179, "c": 40.993}, "sites": [["Cd", "3a", 0, 0, 0], ["Cd", "3a", 0, 0, 0.2447], ["Cd", "3a", 0, 0, 0.4964], ["Cd", "3a", 0, 0, 0.7481], ["Se", "3a", 0, 0, 0.3091], ["S", "3a", 0, 0, 0.0617], ["S", "3a", 0, 0, 0.5582], ["S", "3a", 0, 0, 0.8099]], "relaxed_in": "r²SCAN+rVV10", "starting_structure": "a calculated one from the Alexandria database"}, "values": {"conductivity_W_per_m_K": 6.0, "conductivity_by_axis_W_per_m_K": {"a": 6.3, "b": 6.3, "c": 5.5}, "isotopically_pure_conductivity_W_per_m_K": 6.2, "conductivity_in_100_nm_grains_W_per_m_K": 3.4, "conductivity_by_axis_within_one_100_nm_grain_W_per_m_K": {"a": 3.8, "b": 3.8, "c": 2.5}, "frequency_below_which_heat_is_carried_in_100_nm_grains_cm-1": {"50%": 44, "90%": 108}, "percent_of_heat_by_the_lowest_three_branches_in_100_nm_grains": 38, "lattice_thermal_diffusivity_mm2_per_s": 4.0, "isochoric_heat_capacity_MJ_per_m3_K": 1.5, "heat_carriers": {"median_free_path_nm": 86, "median_speed_km_per_s": 1.8, "median_lifetime_ps": 40, "percent_of_heat_capacity_that_carries_half_the_heat": 1.4}, "frequency_below_which_heat_is_carried_cm-1": {"50%": 35, "90%": 75}, "percent_of_heat_by_frequency_cm-1": {"0 to 20": 20, "20 to 40": 40, "40 to 60": 23, "60 to 80": 7, "80 to 100": 2, "100 to 120": 4, "over 120": 3}, "percent_of_heat_by_branch": {"1": 20, "2": 22, "3": 9, "4": 10, "5": 4, "6": 6, "7 to 24": 30}, "modes_that_carry_the_most_heat": [{"branch": 3, "at": "q = (0, 0, 1/3)", "equivalent_wavevectors": 2, "frequency_cm-1": 12, "speed_km_per_s": 4.5, "lifetime_ps": 440, "percent_of_heat": 2.6}, {"branch": 4, "at": "q = (1/13, 0, 0)", "equivalent_wavevectors": 6, "frequency_cm-1": 30, "speed_km_per_s": 3.8, "lifetime_ps": 59, "percent_of_heat": 2.6}, {"branch": 2, "at": "q = (1/13, 0, 0)", "equivalent_wavevectors": 6, "frequency_cm-1": 13, "speed_km_per_s": 1.8, "lifetime_ps": 200, "percent_of_heat": 2.0}, {"branch": 1, "at": "q = (1/13, 0, 0)", "equivalent_wavevectors": 6, "frequency_cm-1": 12, "speed_km_per_s": 1.9, "lifetime_ps": 180, "percent_of_heat": 2.0}, {"branch": 4, "at": "q = (0, 1/13, 1/3)", "equivalent_wavevectors": 6, "frequency_cm-1": 29, "speed_km_per_s": 3.6, "lifetime_ps": 52, "percent_of_heat": 1.8}, {"branch": 2, "at": "q = (1/13, 0, 2/3)", "equivalent_wavevectors": 6, "frequency_cm-1": 17, "speed_km_per_s": 2.9, "lifetime_ps": 110, "percent_of_heat": 1.8}, {"branch": 2, "at": "q = (0, 1/13, 1/3)", "equivalent_wavevectors": 6, "frequency_cm-1": 15, "speed_km_per_s": 1.9, "lifetime_ps": 160, "percent_of_heat": 1.5}, {"branch": 1, "at": "q = (0, 1/13, 1/3)", "equivalent_wavevectors": 6, "frequency_cm-1": 13, "speed_km_per_s": 1.9, "lifetime_ps": 160, "percent_of_heat": 1.5}], "heat_capacity_weighted_anharmonic_linewidth_percent_of_frequency": 1.4, "cubic_forces_at_classical_thermal_displacements_percent_of_harmonic": 24, "four_phonon_percent_of_heat_carrying_phonons_scattering": 37, "tunnelling_percent_of_conductivity": 2}, "ground_state": {"method": "r²SCAN+rVV10", "program": "dft", "energy_above_hull_meV_per_atom": 7, "magnetic_order": "none"}, "notes_on_the_results": {"notes": ["The conductivity would be 93% higher without four-phonon scattering, and 2% lower in the relaxation-time approximation. The rise without four-phonon scattering is more than those collisions' share suggests, partly since it rests on modes with little other scattering, which are sampled coarsely.", "Our own correction for the longest sound waves, which phono3py's mesh samples poorly, gives 6% of the conductivity.", "Tunnelling isn't calculated again for the mean values without four-phonon scattering, with one isotope of each element and in grains, but is held at 0.15 W/(m K).", "By the fitted force constants, the lowest optical mode at Γ is 28 cm⁻¹, moving the atoms mostly perpendicular to c, with 71% of its kinetic energy on Cd (37% on Cd1 and 18% on Cd3) and 22% on Se; and the lowest mode of the waves that double the cell, at q = (0, 0, 3/2), is 18 cm⁻¹, moving the atoms mostly perpendicular to c, with 69% of its kinetic energy on Cd (32% on Cd1 and 28% on Cd4), 20% on Se and 10% on S. Under 40 cm⁻¹ the fit can be off by tens of cm⁻¹, and can hide a weak instability.", "A separate calculation of its harmonic spectrum, by frozen waves, found no imaginary mode at its own wavevectors.", "The remaining notes are on the crystal's structure and ground state.", "Another structure of this formula, one from Alexandria in space group Pmn2_1, lies 5 meV per atom below the crystal."]}, "run_times": {"this_property": ["Drawing of randomly displaced supercells: 2 s on 4 vCPUs (AMD EPYC).", "r²SCAN+rVV10 single point, 162 runs: from 6 s (24 atoms, 16 k-points) to 35 s (40 atoms, 24 k-points) on 16 vCPUs, summing to 41 min.", "r²SCAN+rVV10 single point, 12 runs (40 atoms, 4 k-points): 18 to 38 s each on 4 vCPUs (AMD EPYC), summing to 5.6 min.", "r²SCAN DFPT permittivity and Born charges with their ground state (8 atoms, 128 k-points, 432-point k-mesh for the density and further k-points of its own for the field's response): 58 s on 16 vCPUs (AMD EPYC).", "phono3py and FourPhonon, phonon Boltzmann transport with three-phonon scattering and randomly sampled four-phonon processes, after a fit of force constants to given forces (8 atoms, 1,521 three-phonon q-points): 1.9 min on 16 vCPUs (AMD EPYC).", "Together these used 12 vCPU-hours."]}}